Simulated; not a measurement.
{"material": "4 layers of WSe₂, stacked as AbA BcB CaC AbA, with added electrons or holes", "series": ["4 layers of WSe₂, stacked as AbA BcB CaC AbA: the density of added electrons changes"], "method": "Plane-wave PAW DFT in VASP, for free-standing layers, in r²SCAN+rVV10, rev-vdW-DF2, rev-vdW-DF2 with spin–orbit coupling and LDA at 380 eV and 27×27 k-points. Each method's structures were relaxed with no field or carriers, and their atoms are held, so only the electrons respond. Electrons are added, or for a negative density taken away, with Fermi–Dirac fillings at 300 K and a truncated Coulomb interaction. So their field is the same on both sides, as between two distant, equal gates. A point is null where that field would pull the electrons out into the vacuum. Energies are the electrons' free energies. There is no magnetism, and spin–orbit coupling only where it's named, though it can decide which valleys the carriers fill. VASP's BRMIX warning comes at the first mixing, since the runs start from neutral atoms. Each layer's type of structure is assumed, and it may never have been made in that form. The FFT grids are set by hand, so that compared runs share them, and VASP warns wherever one is under its accurate size.", "definitions": "A stacking's letters are its planes' sites from the bottom, with capitals for the anions and a space between layers. The potential's step is the electrostatic potential in the vacuum above less that below, and so is positive where the dipole points up. With carriers, each side's sloping potential is carried on to the plane midway between the outermost atoms. Each list runs over the stated points.", "known_errors": ["Against measurements, r²SCAN+rVV10's mean absolute error, as a share of their mean, is 38% for the steps of MoS₂'s and WSe₂'s bilayers with up to 5×10¹² carriers/cm² (Deb et al., arXiv:2206.12215; 9 values, mostly too high; 82% in changes between like cases, with 8 of 13 the right way; mark missed). The marks are our own, and were set beforehand. In rev-vdW-DF2 with spin–orbit coupling the error is 52%, with 13 of those changes the right way. Those devices had one gate, where this calculation has two, and their authors warn that the probe underestimates the step under a gate.", "With the atoms held, the lattice's own response is missing."], "added_electrons_1e13_per_cm2": [-3, -1, -0.3, 0, 0.3, 1, 3], "stack": {"potential's_step_mV": {"r²SCAN+rVV10": [-33.7, -90.5, -125.5, -143.7, -120.4, -77.1, -17.6], "rev-vdW-DF2": [-39.6, -105.9, -142.2, -160.5, -140.0, -100.2, -33.5], "rev-vdW-DF2 with spin–orbit coupling": [-22.1, -62.3, -119.0, -159.3, -137.6, -95.8, -27.7], "LDA": [-75.6, -142.9, -180.0, -198.4, -178.5, -138.0, -60.8]}, "carriers'_share_on_each_layer_from_the_bottom": {"r²SCAN+rVV10": [[0.15, 0.27, 0.32, 0.26], [0.07, 0.29, 0.44, 0.2], [0.05, 0.28, 0.48, 0.19], null, [0.29, 0.4, 0.24, 0.07], [0.29, 0.36, 0.25, 0.1], [0.32, 0.27, 0.23, 0.19]], "rev-vdW-DF2": [[0.13, 0.26, 0.33, 0.28], [0.06, 0.27, 0.45, 0.22], [0.04, 0.26, 0.49, 0.21], null, [0.29, 0.4, 0.24, 0.07], [0.29, 0.37, 0.25, 0.09], [0.3, 0.31, 0.24, 0.15]], "rev-vdW-DF2 with spin–orbit coupling": [[0.23, 0.16, 0.18, 0.42], [0.08, 0.19, 0.27, 0.46], [0.03, 0.15, 0.28, 0.54], null, [0.31, 0.4, 0.23, 0.06], [0.31, 0.37, 0.24, 0.08], [0.31, 0.3, 0.24, 0.15]], "LDA": [[0.1, 0.27, 0.39, 0.25], [0.05, 0.25, 0.48, 0.22], [0.03, 0.24, 0.51, 0.22], null, [0.31, 0.4, 0.23, 0.06], [0.31, 0.38, 0.24, 0.08], [0.31, 0.33, 0.24, 0.12]]}, "Fermi_level_over_the_carriers'_band_edge_meV": {"r²SCAN+rVV10": [-67.0, -14.0, 27.0, null, -67.0, -33.0, -1.0], "rev-vdW-DF2": [-60.0, -12.0, 28.0, null, -66.0, -32.0, 3.0], "rev-vdW-DF2 with spin–orbit coupling": [-58.0, -10.0, 25.0, null, -44.0, -7.0, 38.0], "LDA": [-71.0, -14.0, 27.0, null, -63.0, -29.0, 8.0]}}, "r²SCAN+rVV10_structure_of_the_stack": {"cell_A": [[2.8606, -1.6516, 0.0], [2.8606, 1.6516, 0.0], [0.0, 0.0, 37.0]], "fractional_positions": {"Se": "0.0000 0.0000 0.1868; 0.0000 0.0000 0.2769; 0.3333 0.3333 0.3656; 0.3333 0.3333 0.4558; 0.6667 0.6667 0.5443; 0.6667 0.6667 0.6344; 0.0000 0.0000 0.7231; 0.0000 0.0000 0.8132", "W": "0.3333 0.3333 0.2319; 0.6667 0.6667 0.4107; 0.0000 0.0000 0.5893; 0.3333 0.3333 0.7681"}}, "run_times": ["r²SCAN+rVV10 relaxation in VASP, 2 runs (3 atoms): 64 to 112 s each on 8 vCPUs (AMD EPYC).", "r²SCAN+rVV10 relaxation in VASP (12 atoms): 466 s on 16 vCPUs (Intel Xeon).", "r²SCAN+rVV10 single point with carriers in VASP, 7 runs (12 atoms): 229 to 519 s each on 32 vCPUs (AMD EPYC, Intel Xeon).", "rev-vdW-DF2 relaxation in VASP, 2 runs (3 to 12 atoms): 74 to 384 s each on 8 vCPUs (AMD EPYC).", "rev-vdW-DF2 single point with carriers in VASP, 7 runs (12 atoms): 105 to 195 s each on 32 vCPUs (AMD EPYC, Intel Xeon).", "rev-vdW-DF2 single point with carriers and spin–orbit coupling in VASP, 7 runs (12 atoms): 1,730 to 5,823 s each on 32 vCPUs (AMD EPYC, Intel Xeon).", "LDA relaxation in VASP, 2 runs (3 to 12 atoms): 29 to 378 s each on 8 vCPUs (AMD EPYC).", "LDA single point with carriers in VASP, 7 runs (12 atoms): 104 to 284 s each on 32 vCPUs (AMD EPYC, Intel Xeon)."]}